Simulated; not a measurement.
{"formula": "Ta8Nb3", "space_group": "C2/m", "property": "optical response and colour of a metal", "method": {"name": "r²SCAN", "program": "dft", "known_error": "In our tests on 21 metals, its reflectance near 633 nm missed the measured one by 4 percentage points in the median, but by 19 to 28 in copper, TiN and AuAl₂, and in an earlier test by 38 in VN."}, "notes": ["The spectrum is that of independent particles, without local fields or spin–orbit coupling. The free electrons' damping isn't calculated, but taken as 0.1 eV. The transitions between bands are smeared by 0.1 eV, and their lifetimes, which would smooth peaks and dips, are left out.", "A reflectance is a flat surface's at normal incidence, and the colour is that of its mirror reflection in daylight. They and ε are means over polarisations. The film is free-standing and has that mean ε, and the sunlight is AM1.5G. The sphere is far smaller than the wavelength, and a value for a range is a mean over photon energy. The dip is the lowest clear local minimum from 390 to 750 nm, and its place is only rough.", "The lowest plasmon is taken as the first energy at which ε₁ rises through zero with an ε₂ under 2, or under 5 if that zero is sharp. The strongest peak of energy loss can lie far higher. Over 8 eV ε₁ often grazes zero, so the plasmon can be many eV wide, and another zero could have counted. Its energy hasn't been tested against measurement."], "structure": {"cell": {"a": 15.496, "b": 4.672, "c": 5.48, "beta": 90.12}, "sites": [["Ta", "4i", 0.0914, 0, 0.4511], ["Ta", "4i", 0.1814, 0, 0.9093], ["Ta", "4i", 0.2745, 0, 0.3674], ["Ta", "4i", 0.456, 0, 0.2695], ["Nb", "2a", 0, 0, 0], ["Nb", "4i", 0.362, 0, 0.8188]], "relaxed_in": "r²SCAN", "starting_structure": "a guess, made by putting other elements into another crystal's structure, and relaxing or resizing it with learned potentials"}, "values": {"unscreened_plasma_energy_of_free_electrons_eV": 7.34, "least_unscreened_plasma_energy_over_polarisations_eV": 7.14, "polarisation_of_plasmon_and_onset": "none, as they are those of the mean ε", "lowest_plasmon_eV": 22.37, "interband_onset_eV": null, "reflectance_percent": {"450 nm": 45, "550 nm": 40, "633 nm": 51, "650 nm": 56}, "permittivity_at_633_nm": {"ε1": -3.6, "ε2": 8.0}, "dip_in_reflectance": {"wavelength_nm": 560, "reflectance_percent": 39}, "interband_ε2": {"0.5 eV": 34, "0.75 eV": 11, "1 eV": 8.1, "1.25 eV": 8.7, "1.5 eV": 8.5, "2 eV": 7.6, "3 eV": 17, "5 eV": 18}, "plasmonic_quality_−ε1/ε2_at_633_nm": 0.45, "colour_CIELAB": {"L*": 71, "a*": 7, "b*": -4, "C*": 8}, "sunlight_absorbed_by_an_opaque_piece_percent": 31, "daylight_through_a_10_nm_film_percent": 39, "width_of_hyperbolic_range_eV": 0.0, "absorption_of_a_small_sphere_in_water_um2_per_um3": {"400 to 700 nm": 17, "700 to 1350 nm": 3.8}, "mean_interband_ε2_from_800_to_2500_nm": 11}, "ground_state": {"method": "r²SCAN", "program": "dft", "energy_above_hull_meV_per_atom": 7, "magnetic_order": "none"}, "notes_on_the_results": {"notes": ["The free electrons' plasma energy is 7.34 eV (7.7 along a, 7.2 along c and 7.1 along b). The mean ε₁ first rises through zero at 2.10 eV, but with an ε₂ of 9.1 that is too damped to count as a plasmon. The lowest zero that is sharp, or has little loss, is the plasmon at 22.37 eV.", "Up to 8 eV, the mean ε₂ of the transitions between bands has local peaks of 17 at 3.2 eV and 22 at 5.4 eV. It is already over 1 at 0.3 eV, the lowest energy that is looked at, so no onset is given. A clear window, in which it stays under 1 just above the plasmon, is looked for only where the plasmon lies under 5 eV.", "Between 0.5 and 5 eV, a small sphere of it in water absorbs with its most prominent peak at 1.96 eV, where its cross-section for each volume is 26 μm² per μm³ and ε is −3.6 + 8.0i. The sphere's plasmon needs ε₁ near −3.5 and a small ε₂."]}, "run_times": {"this_property": ["r²SCAN single point with independent-particle optics (11 atoms, 320 k-points, 114 empty bands): 75 min on 16 vCPUs (AMD EPYC)."]}}